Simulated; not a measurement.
{"formula": "Fe2AlB2", "space_group": "Cmmm", "property": "dilute substitutional solute", "of": {"solute": "Zr"}, "method": {"name": "r²SCAN supercell, relaxed in a fixed cell and corrected for its strain", "program": "dft", "known_error": "In pure non-magnetic metals, plain r²SCAN missed 22 measured heats of solution by 0.13 eV on average and up to 0.5, 32 changes of volume by 0.6 Å³ and up to 3.8, with transition metals' the worst, and 18 bindings with a vacancy by 0.07 eV and up to 0.2, and all three heats at saturation were 0.3 to 0.7 eV too high; no compound was checked; no magnet was checked in this functional."}, "notes": ["One atom of Zr took the place of one of Al or Fe or B in a ferromagnetic supercell of 100 atoms that repeats every 10.7 Å, and the atoms were relaxed in the fixed cell. Each of three unlike sites was calculated.", "The remaining notes are on the crystal's structure and ground state.", "r²SCAN puts the magnetic metals Cr, Fe and Co too low in energy beside many of their compounds, so one that has been made can seem unstable, most of all where that element is among its competing phases.", "r²SCAN can give a metal moments that are too large, or that the real one lacks, and can choose the wrong order."], "caution": "The crystal's structure or ground state is in some doubt; see the notes after the results.", "values": {"replaces": "Al", "heat_of_solution_from_its_element_eV": 0.63, "chemical_potential_of_the_replaced_atom_for_that_heat_from_its_element_eV": -0.51, "heat_of_solution_at_saturation_eV": 3.04, "change_of_volume_Å3_per_solute_atom": 9.7, "solute_moment_μB": -0.2}, "structure": {"cell": {"a": 2.89, "b": 10.939, "c": 2.864}, "sites": [["Fe", "4i", 0, 0.1472, 0], ["Al", "2c", 0.5, 0, 0.5], ["B", "4j", 0, 0.2943, 0.5]], "relaxed_in": "r²SCAN", "starting_structure": "a measured one from the Crystallography Open Database"}, "ground_state": {"method": "r²SCAN", "program": "dft", "energy_above_hull_meV_per_atom": 5, "magnetic_order": "ferromagnetic"}, "notes_on_the_results": {"notes": ["Its heat of solution on Al is 0.63 eV, counted from ω-Zr (space group P6/mmm, lower in r²SCAN than its usual form). That is for the growth of the host that favours the solute most, with a chemical potential, counted from the element at 0 K, of −0.51 eV for Al, in equilibrium with solid FeB from the Materials Project. The heat would be 0.75 eV on Fe and 8.07 eV on B, in the growth that favours each. So those differences needn't be site preferences. The Zr prefers the site of Al to that of Fe by 0.61 eV where the host is grown poorest in Al, the site of Fe to that of Al by 0.31 eV where it is poorest in Fe, and the site of Al to that of Fe by 0.55 eV where it is poorest in B. At saturation the heat on Al is 3.04 eV, with chemical potentials, counted from the elements at 0 K, of −2.30 eV for Zr and −0.39 eV for Al, in equilibrium with solid Fe₂Al from Alexandria, solid ZrB₂ from the Materials Project and solid Fe₂B from the Materials Project. That heat depends on how stable solid Fe₂Al really is, for which only a predicted structure was used. The higher the heat at saturation, the less dissolves.", "With the Zr on Al, relaxing moves the nearest atoms: 2 B by 0.13 Å outwards; 8 Fe by 0.04 Å outwards. The Zr stays on the site, and as nearest neighbours has 2 B at 2.38 Å and 8 Fe at 2.63 Å. By the cell's stress and the host's bulk modulus, each atom of Zr would swell the crystal by 9.7 Å³, or 107% of a mean atom's volume. For the fixed cell's strain, 0.05 eV has been taken off its energy there. For a large misfit, larger cells changed the heats by up to 0.2 eV in our three tests, and may change them by more. The Zr has a moment of 0.16 μB, against the host's. It changes the crystal's net moment by +0.67 μB.", "On Fe the Zr would change the volume by +11.3 Å³, has next to no moment, and has 6 B at 2.29 to 2.36 Å and 4 Al at 2.66 Å. On B it would change the volume by +21.2 Å³, ends 0.53 Å off the site, has next to no moment, and has 2 B at 2.28 Å, 1 Al at 2.30 Å and 6 Fe at 2.34 to 2.61 Å.", "No site between the atoms was calculated. Each cell was relaxed again after the Zr had been pushed 0.3 Å off its place, so that no symmetry could hold it. That gained no more than 0.02 eV. A lower form may still have been missed. Zero-point motion and the entropy of vibrations are left out.", "The remaining notes are on the crystal's structure and ground state.", "The crystal lies 5 meV per atom above another structure of this formula, one from our own calculations in space group Pbam."]}, "run_times": {"this_property": ["Choice of a supercell: 2 s on 16 vCPUs (AMD EPYC).", "r²SCAN single point (5 atoms, 3,840 k-points, spin-polarised): 40 s on 16 vCPUs (AMD EPYC).", "r²SCAN single point, 11 runs (spin-polarised): from 39 s (100 atoms, 16 k-points) to 7.9 min (100 atoms, 192 k-points) on 16 vCPUs (AMD EPYC), summing to 26 min.", "r²SCAN relaxation in a fixed cell, 9 runs (100 atoms, 16 k-points, spin-polarised): from 52 s (4 steps) to 3.8 min (8 steps) on 16 vCPUs (AMD EPYC), summing to 17 min.", "Together these used 12 vCPU-hours.", "Its runs, timed or not, include those on the perfect crystal, but not any shared ones behind its elements' energies and its competing phases."]}}